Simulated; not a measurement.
{"formula": "Hf4MnRu5", "space_group": "P4/mmm", "property": "magnetic moments under pressure", "method": {"name": "r²SCAN, from cells of slightly less and more volume with the shape and atoms relaxed, at 0 K", "program": "dft", "known_error": "In our tests of r²SCAN on three strongly magnetic metals, the net moment's fall with pressure was within 12% of the measured one in two of them, but three times too small in YFe₂, and in 29 crystals whose d ln m/d ln V was 1 or more, another meta-GGA found no magnetic order in half, and typically differed by a factor of two in the rest."}, "notes": ["The values leave out spin–orbit coupling.", "The remaining notes are on the crystal's structure and ground state.", "A non-collinear magnetic order, of which none was calculated, may be lower.", "r²SCAN can give a metal moments that are too large, or that the real one lacks, and can choose the wrong order."], "values": {"log_moment_slope_with_log_volume": 0.68, "hydrostatic_bulk_modulus_GPa": 201}, "structure": {"cell": {"a": 3.212, "c": 15.785}, "sites": [["Hf", "2g", 0, 0, 0.1897], ["Hf", "2g", 0, 0, 0.3965], ["Mn", "1a", 0, 0, 0], ["Ru", "1d", 0.5, 0.5, 0.5], ["Ru", "2h", 0.5, 0.5, 0.0935], ["Ru", "2h", 0.5, 0.5, 0.2966]], "relaxed_in": "r²SCAN", "starting_structure": "a calculated one from the Alexandria database"}, "ground_state": {"method": "r²SCAN", "program": "dft", "energy_above_hull_meV_per_atom": 20, "magnetic_order": "antiferromagnetic"}, "notes_on_the_results": {"notes": ["With 2% less and more volume (steps of 0.02 in ln V), and the shape and atoms relaxed, in the same magnetic order, the pressure changes by +4.19 and −3.84 GPa, which is a bulk modulus of 201 GPa. Each 1% of volume changes a by 0.33% and c by 0.35%.", "The integral of the spin density's size, which is 0.47 μB per atom, changes by −1.35% when squeezed and by +1.38% when stretched, so d ln m/d ln V is 0.68."]}, "run_times": {"this_property": ["r²SCAN relaxation in a fixed cell, 6 runs (40 atoms, 128 k-points, spin-polarised): from 5.6 min (1 step) to 12 min (4 steps) on 16 vCPUs (Intel Xeon), summing to 53 min."]}}